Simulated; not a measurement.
{"title": "Bi dissolved in Mo₃Al", "series": ["Bi in intermetallic compounds, on a host atom's site", "Guests in Mo₃Al, on the Al site", "Guests in Mo₃Al, on the Mo site"], "method": "Plane-wave PAW DFT in our DFT code, in a neutral periodic cell of the ideal crystal, of fixed size, at 0 K, with no zero-point energy or spin–orbit coupling. The learned potentials PET-MAD-S 1.6 and PET-OMat-S 1.0 proposed starting structures, and give none of the values. r²SCAN relaxed them with quicker settings: a 2×2×2 k-mesh, a smearing of 0.2 eV, coarser grids, larger cores for a host's late metals, and plane waves that fade out around 390 eV. r²SCAN's energies are single points at those structures, on a 5×5×5 mesh (interpolated from a coarser one) with that cutoff at 450 eV and a search for lower electronic and magnetic states, and are extrapolated from a smearing of 0.1 eV to none. PBEsol, RPBE and optB86b-vdW gave single points on the coarse mesh, with spin only where r²SCAN has moments and with those structures stretched to each one's own lattice, and take r²SCAN's correction for the mesh.", "definitions": "A solution energy is that of putting one guest atom in the crystal, and is positive where that costs energy. The guest comes from rhombohedral Bi. A removed host atom goes to a reservoir at either of two limits. Each is where the host meets that pure element (body-centred cubic Mo; face-centred cubic Al) or, if that comes first, where the other element's vacancies cost nothing. Each method has its own limits, which are named as in r²SCAN. These are outer bounds, which ignore antisites, the host's other compounds and any that the guest would form. A relaxation volume is by how much the defect would swell a free crystal, from the cell's pressure. The strain energy is roughly what that swelling would take off the solution energy, and hasn't been taken off. A route's highest saddle includes the making of any vacancy, and so is its activation energy in equilibrium, along its easiest direction. Routes and sites that aren't listed aren't compared, and may be lower.", "known_errors": "These solution energies haven't been checked against measurements. In compounds, activation energies were on average 51% off the measured ones, and 9 of 10 were too high. That misses our mark for the values. In tests, a final mesh 1.6 times as dense moved 9 solution energies by 0.03 eV on average (0.9% of their size, and 0.06 eV at most). Cells of twice the size moved 15 solution energies by 0.05 eV on average (1.4% of their size, and 0.19 eV at most). VASP in our DFT code's place moved 9 solution energies by 0.01 eV on average (0.3% of their size, and 0.03 eV at most).", "doubts": ["Some of these results are doubtful; see the notes after them."], "host": {"name": "Mo₃Al", "structure": "Cr₃Si type (A15)", "space_group": "Pm-3n (223)", "r²SCAN lattice constants, Å": [4.947, 4.947, 4.947], "r²SCAN bulk modulus, GPa": 235, "supercell": "128 sites, at least 13.99 Å from their images", "formation energy, eV per atom": {"r²SCAN": -0.26, "PBEsol": -0.24, "RPBE": -0.23, "optB86b-vdW": -0.23}, "r²SCAN mean Bader charges, e": {"Mo": -0.39, "Al": 1.18}, "r²SCAN chemical potentials, in eV from the pure elements'": {"Mo-rich": {"Mo": 0.0, "Al": -1.03}, "Al-rich": {"Mo": -0.34, "Al": 0.0}}}, "sites": {"on the Mo site": {"solution energy, eV": {"against pure Mo": {"r²SCAN": 4.16, "PBEsol": 3.91, "RPBE": 3.99, "optB86b-vdW": 3.99}, "Mo-rich": {"r²SCAN": 4.16, "PBEsol": 3.91, "RPBE": 3.99, "optB86b-vdW": 3.99}, "Al-rich": {"r²SCAN": 3.82, "PBEsol": 3.6, "RPBE": 3.69, "optB86b-vdW": 3.68}}, "agreement": "r²SCAN, PBEsol, RPBE and optB86b-vdW put its value against pure Mo from 3.91 to 4.16 eV, a spread of 6% of r²SCAN's value.", "in r²SCAN": {"guest's nearest atoms' distances, Å": {"Mo": [2.62, 2.62, 3.07, 3.07, 3.07, 3.07, 3.07, 3.07, 3.08, 3.08], "Al": [2.86, 2.86, 2.86, 2.86]}, "guest's Bader charge, e": -0.61, "guest's Bader volume, Å³": 21.5, "guest's moment, μB": 0.0, "relaxation volume, Å³": 10.8, "those distances in the perfect crystal, Å": {"Mo": [2.47, 2.47, 3.03, 3.03, 3.03, 3.03, 3.03, 3.03, 3.03, 3.03], "Al": [2.77, 2.77, 2.77, 2.77]}, "guest's distance from the site, Å": 0.0, "largest move of a host atom, Å": 0.14, "strain energy of the fixed cell, eV": 0.04, "atoms around the guest (x y z from it, Å)": "Mo 2.62 -0.01 0.01; Mo -2.62 0.00 0.01; Al -1.28 0.00 -2.55; Al 1.28 2.55 0.01; Al 1.28 -2.56 0.00; Al -1.28 0.00 2.56; Mo 1.26 1.25 -2.50; Mo -1.26 2.50 -1.25; Mo 1.26 -1.26 -2.50; Mo -1.26 -2.51 -1.25; Mo -1.26 2.50 1.26; Mo 1.26 1.25 2.51; Mo -1.26 -2.50 1.26; Mo 1.26 -1.26 2.51"}}, "on the Al site": {"solution energy, eV": {"against pure Al": {"r²SCAN": 2.99, "PBEsol": 2.71, "RPBE": 2.95, "optB86b-vdW": 2.82}, "Mo-rich": {"r²SCAN": 1.96, "PBEsol": 1.76, "RPBE": 2.03, "optB86b-vdW": 1.91}, "Al-rich": {"r²SCAN": 2.99, "PBEsol": 2.71, "RPBE": 2.95, "optB86b-vdW": 2.82}}, "agreement": "r²SCAN, PBEsol, RPBE and optB86b-vdW put its value against pure Al from 2.71 to 2.99 eV, a spread of 9% of r²SCAN's value.", "in r²SCAN": {"guest's nearest atoms' distances, Å": {"Mo": [2.84, 2.85, 2.85, 2.85, 2.85, 2.85, 2.85, 2.85, 2.85, 2.85, 2.85, 2.85]}, "guest's Bader charge, e": -0.51, "guest's Bader volume, Å³": 19.7, "guest's moment, μB": 0.0, "relaxation volume, Å³": 9.0, "those distances in the perfect crystal, Å": {"Mo": [2.77, 2.77, 2.77, 2.77, 2.77, 2.77, 2.77, 2.77, 2.77, 2.77, 2.77, 2.77]}, "guest's distance from the site, Å": 0.0, "largest move of a host atom, Å": 0.08, "strain energy of the fixed cell, eV": 0.03, "atoms around the guest (x y z from it, Å)": "Mo 0.00 -2.55 1.26; Mo -2.55 -1.26 0.00; Mo 2.55 -1.26 0.00; Mo -1.26 0.00 2.55; Mo 2.55 1.26 0.00; Mo -2.55 1.26 0.00; Mo 1.26 0.00 -2.55; Mo 0.00 2.55 -1.26; Mo 0.00 -2.55 -1.26; Mo 1.26 0.00 2.55; Mo 0.00 2.55 1.26; Mo -1.26 0.00 -2.55"}}}, "compared": {"Mo-rich": {"lowest of these sites": {"r²SCAN": "Al site", "PBEsol": "Al site", "RPBE": "Al site", "optB86b-vdW": "Al site"}, "each route's highest saddle over the guest on its lowest site, eV": {"by Mo vacancies": {"r²SCAN": 7.34, "PBEsol": 7.25, "RPBE": 6.61, "optB86b-vdW": 6.89}}}, "Al-rich": {"lowest of these sites": {"r²SCAN": "Al site", "PBEsol": "Al site", "RPBE": "Al site", "optB86b-vdW": "Al site"}, "each route's highest saddle over the guest on its lowest site, eV": {"by Mo vacancies": {"r²SCAN": 5.63, "PBEsol": 5.66, "RPBE": 5.07, "optB86b-vdW": 5.38}}}}, "notes_on_the_results": {"doubts": ["The route by Mo vacancies has doubts, which its own record lists."]}, "run_times": ["r²SCAN relaxation of the perfect supercell, in our DFT code (128 atoms): 73 s on 16 vCPUs (AMD EPYC).", "r²SCAN single points at the full cutoff, on the fine mesh with a search for lower electronic states, and on the coarse mesh, in our DFT code, 3 runs (128 atoms): 38 to 54 s each on one H100.", "single points in PBEsol, RPBE, optB86b-vdW, in our DFT code, 3 runs (128 atoms): 11 to 14 s each on one H100.", "relaxations of a reference crystal or molecule in each functional, in our DFT code, 8 runs (1 to 8 atoms): 5 to 60 s each on 8 vCPUs (AMD EPYC).", "a search for single sites' forms with the learned potential PET-MAD-S 1.6, which only proposes structures, 2 runs (128 atoms): 61 to 85 s each on 4 vCPUs (Intel Xeon).", "r²SCAN relaxations of one site, in our DFT code, 2 runs (128 atoms): 158 to 167 s each on 8 vCPUs (AMD EPYC 9755)."]}